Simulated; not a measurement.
{"formula": "Sr3Lu4O9", "space_group": "R32", "property": "orbital make-up of the electronic states", "method": {"name": "r²SCAN, with Löwdin's projections of the states", "program": "our DFT code", "known_error": "In our tests on 61 crystals, our DFT code and VASP agreed within 0.05 eV on a centre and 1 point on a share nine times in ten, but another choice of orbitals often changes a share by 10 to 60% of itself, and typically moves a centre by 0.1 eV, or by 0.3 for an early metal's d and 0.7 for a metal's p."}, "notes": ["Our DFT code projects the states on free atoms' orbitals, made orthogonal by Löwdin's method, and our own script averages over energy, so counts and shares are approximate.", "A shell's centre is the mean energy of the middle 80% of its filled states, over all its element's atoms, and its marks are the means around their 10% and 90% points. Its count includes its share of the bonds, so a formally empty shell has one too.", "What a shell has below the lowest energy that is counted, as in the 2s bands of N, O and F, is left out, so its count can be short.", "Energies are from the valence-band top, and states are counted down to −12 eV. A shell may have gaps between its marks, so its centre is a mean and needn't be a level. Weight in a distant band can pull a mark far out, and the centre too.", "The shares of the highest filled and the lowest empty state are means over any states that are degenerate with them. Those within 0.3 eV can differ, since a flatter band nearby can outweigh that state.", "The empty d shell of Sr is projected on for the shares, and not for the counts.", "The d shells of Sr and Lu are wide enough to take in part of the neighbours' states, so their weight in the filled states can be too high.", "r²SCAN puts Lu's filled 4f levels too high, so their centre is too shallow, and their share of the highest filled states can be too high.", "These states are calculated without spin–orbit coupling, which would split Lu 4f.", "The remaining notes are on the crystal's structure and ground state.", "The gap in r²SCAN is typically 20 to 30% too narrow, by our tests."], "caution": "Some of these results are doubtful; see the notes after them.", "values": {"filled_shells": {"Lu 5d": {"electrons_per_atom": 1.3, "centre_eV": -2.41, "lower_mark_eV": -3.3, "upper_mark_eV": -1.1}, "Lu 4f": {"electrons_per_atom": 14.0, "centre_eV": -1.61, "lower_mark_eV": -2.2, "upper_mark_eV": -0.9}, "O 2p": {"electrons_per_atom": 5.1, "centre_eV": -1.81, "lower_mark_eV": -3.1, "upper_mark_eV": -0.4}}, "shares_within_0.3_eV_of_the_valence_band_top_percent": {"O 2p": 67, "Lu 4f": 29, "Lu 5d": 2, "Sr 4d": 1, "the rest": 2}, "shares_within_0.3_eV_of_the_conduction_band_bottom_percent": {"Sr 4d": 12, "O 2p": 8, "Lu 5d": 6, "Lu 4f": 1, "the rest": 73}, "shares_of_the_highest_filled_state_percent": {"O 2p": 71, "Lu 4f": 26, "Lu 5d": 1, "the rest": 2}, "shares_of_the_lowest_empty_state_percent": {"Sr 4d": 10, "Lu 5d": 5, "O 2p": 4, "Lu 4f": 1, "the rest": 80}}, "structure": {"cell": {"a": 5.865, "c": 24.673}, "sites": [["Sr", "3a", 0, 0, 0], ["Sr", "6c", 0, 0, 0.4133], ["Lu", "6c", 0, 0, 0.1558], ["Lu", "6c", 0, 0, 0.2816], ["O", "9d", 0.5832, 0, 0], ["O", "18f", 0.0135, 0.4187, 0.4435]], "relaxed_in": "r²SCAN", "starting_structure": "a calculated one from the Open Quantum Materials Database"}, "ground_state": {"method": "r²SCAN", "program": "our DFT code", "energy_above_hull_meV_per_atom": 68, "magnetic_order": "none"}, "notes_on_the_results": {"notes": ["The rest of the states lies in shells that aren't named, such as most elements' outer s, or in no orbital, as between the atoms. At the conduction-band bottom it is so large that the named shells are a poor description. Most metals' empty p shells aren't projected on, so their neighbours' counts and shares take in part of that weight.", "The remaining notes are on the crystal's structure and ground state.", "Another structure of this formula, one built by analogy with a form of Ba₃Lu₄O₉, in space group R3, lies 15 meV per atom below the crystal."]}, "run_times": {"this_property": ["Our DFT code, r²SCAN single point with density of states, 2 runs (16 atoms, 5×5×5 k-mesh, 11×11×11 k-mesh for the density of states): 53 to 83 s each on 16 vCPUs (AMD EPYC).", "Of these, the runs added for the analysis of the shells (methods run: r²SCAN) used 14 vCPU-minutes.", "Of these, the runs added for the analysis of the band edges (methods run: r²SCAN) used 22 vCPU-minutes.", "A calculation may also rest on runs that weren't added for it."]}}